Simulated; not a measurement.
{"formula": "KAcSiS4", "space_group": "P2_1/m", "property": "Bader charges", "method": {"name": "r²SCAN+rVV10, with Bader's analysis of the density", "program": "our DFT code", "known_error": "In our tests on over 100 crystals, our DFT code's and VASP's mean charges of an element differed by 0.01 e in the median, and by about 0.3 e at most, in perchlorates, where our DFT code's match a calculation with all the electrons."}, "notes": ["A Bader charge is not an oxidation state: in a salt it's usually smaller, and in an alloy it also counts how the atoms share the space.", "Our own script averages the atoms' charges, and gives any maximum of the density on a bond between two like atoms of a non-metal or metalloid to those atoms.", "The values leave out spin–orbit coupling.", "The remaining notes are on the crystal's structure and ground state.", "The gap in r²SCAN+rVV10 is typically 20 to 30% too narrow, by our tests."], "values": {"mean_charges_e": {"K": 0.85, "Ac": 2.1, "Si": 2.7, "S": -1.41}, "mean_basin_volumes_Å3": {"K": 21.7, "Ac": 24.1, "Si": 5.5, "S": 33.2}}, "structure": {"cell": {"a": 6.686, "b": 6.636, "c": 8.691, "beta": 107.13}, "sites": [["K", "2e", 0.2169, 0.25, 0.4315], ["Ac", "2e", 0.2669, 0.25, 0.9488], ["Si", "2e", 0.7047, 0.25, 0.8003], ["S", "2e", 0.8723, 0.25, 0.0536], ["S", "2e", 0.9028, 0.25, 0.653], ["S", "4f", 0.4993, 0.0016, 0.2411]], "relaxed_in": "r²SCAN+rVV10", "starting_structure": "a calculated one from the Alexandria database"}, "ground_state": {"method": "r²SCAN+rVV10", "program": "our DFT code", "energy_above_hull_meV_per_atom": 0, "magnetic_order": "none"}, "run_times": {"this_property": ["Our DFT code, r²SCAN+rVV10 single point with Bader charges (14 atoms, 120 k-points): 24 s on 16 vCPUs (Intel Xeon)."]}}